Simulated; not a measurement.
{"formula": "Y5Fe2Bi", "space_group": "I4/mcm", "property": "Bader charges", "method": {"name": "r²SCAN, with Bader's analysis of the density", "program": "our DFT code", "known_error": "In our tests on over 100 crystals, our DFT code's and VASP's mean charges of an element differed by 0.01 e in the median, and by about 0.3 e at most, in perchlorates, where our DFT code's match a calculation with all the electrons."}, "notes": ["Sites are numbered by element in the order of the structure's list, and are given only where an element's atoms differ by 0.05 e or more.", "A range is over the atoms of one site, which the magnetic order or its distortion makes unlike.", "A Bader charge is not an oxidation state: in a salt it's usually smaller, and in an alloy it also counts how the atoms share the space.", "Our own script averages the atoms' charges, and gives any maximum of the density on a bond between two like atoms of a non-metal or metalloid to those atoms.", "Electrons between the atoms, as in an electride, count as an atom's unless the density has a maximum there.", "The values leave out spin–orbit coupling.", "The remaining notes are on the crystal's structure and ground state.", "r²SCAN puts the magnetic metals Cr, Fe and Co too low in energy beside many of their compounds, so one that has been made can seem unstable, most of all where that element is among its competing phases.", "r²SCAN can give a metal moments that are too large, or that the real one lacks, and can choose the wrong order."], "caution": "The crystal's structure or ground state is in some doubt; see the notes after the results.", "structure": {"cell": {"a": 7.554, "c": 14.875}, "sites": [["Y", "4c", 0, 0, 0], ["Y", "16l", 0.1675, 0.6675, 0.1346], ["Fe", "8h", 0.3853, 0.8853, 0], ["Bi", "4a", 0, 0, 0.25]], "relaxed_in": "r²SCAN", "starting_structure": "a calculated one from the Alexandria database"}, "values": {"mean_charges_e": {"Y": 1.27, "Fe": -2.08, "Bi": -2.17}, "charges_of_unlike_sites_e": {"Y1": 1.15, "Y2": 1.3, "Fe": {"from": -2.16, "to": -2.01}}, "mean_basin_volumes_Å3": {"Y": 20.6, "Fe": 30.8, "Bi": 47.3}}, "ground_state": {"method": "r²SCAN", "program": "our DFT code", "energy_above_hull_meV_per_atom": 64, "magnetic_order": "antiferromagnetic"}, "notes_on_the_results": {"notes": ["The remaining notes are on the crystal's structure and ground state.", "In its magnetic order, a distortion strains the crystal by up to 1.4% and shifts atoms by up to 0.05 Å, which is averaged out in the structure that is given."]}, "run_times": {"this_property": ["Our DFT code, r²SCAN single point with Bader charges (32 atoms, 128 k-points, spin-polarised): 6.1 min on 16 vCPUs (AMD EPYC)."]}}